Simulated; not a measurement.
{"step": "Rh(hfac)(CO)2* + O* → Rh(CF3C(O)CC(CF3)O)(CO)2* + OH*", "abbreviations": {"hfac": "hexafluoroacetylacetonate, C5HO2F6"}, "face": "Rh(100)", "about": "Part of a network of reactions for the thermal atomic layer deposition of Rh on itself. The slab was cut from the crystal at rev-vdW-DF2's lattice (a = 3.811 Å), and is 7.6 Å thick, with its lowest 60% of atoms held. In rev-vdW-DF2 its surface energy is 14% above that of the lowest face that was tried, (111). In rev-vdW-DF2's tests of this slab with Cl, CO and an adatom, a finer k-mesh than the energies' moved an energy of adsorption by up to 0.01 eV (0.6%), a wider cell (where the site was the same) by 0.007 eV (0.4%), and more held layers by 0.02 eV (1.1%), where the percentages are of those energies' mean size.", "method": "Plane-wave PAW DFT in our DFT code. rev-vdW-DF2 made the structures and vibrations, from starts that learned potentials proposed, and r²SCAN+rVV10, optB88-vdW and RPBE are single points on those structures. optB88-vdW is close kin to rev-vdW-DF2, so their agreement shows little, and RPBE has no dispersion, so it binds large fragments too weakly. A star marks what is adsorbed. Each fragment is alone in its cell on a clean face, where a film that grows is crowded and rough. Energies are electronic, with no zero-point energy unless they say so. The slab is Rh125, with its lowest 75 atoms held, in a cell of 1.82 nm² by 25 Å, with a dipole correction. Its k-mesh is 2×2 shifted for structures and 3×3 shifted for energies, which are extrapolated from a Gaussian smearing of 0.2 eV. Each energy had a search for lower electronic states. rev-vdW-DF2's also tested for a magnet, and the other methods have spin only where it found one. Wavenumbers are with the slab held still, so by the reduced mass the stretch of a bond to one of its atoms is too low, by up to about half where that atom is much the lighter. Reactants and products are each at their lowest found, and apart, from runs that aren't among those timed here. For a metal complex that any cycle doses, a whole silane, H2, O2, O3 and N2O, that is only among the forms in which it lands from the gas. Atoms count as bonded within 1.22 times the sum of their covalent radii plus 0.1 Å, and hollows of different stacking aren't told apart.", "search": "The learned potential PET-MAD began 18 scans and 40 guesses with the bonds half made, and refined the lowest, which it also tried at 24 other places. Another learned potential climbed from 32 copies of the lowest tops. DFT tried 2 of the lowest paths, and a lower one may exist. Moves between sites and conformers are taken to be faster than the step. One calculator jumped between all these structures, which is the likely cause of any warning on its trajectory's energy.", "known_errors": ["Against 15 barriers of small molecules on Ru, Rh, Ir and NiAl, derived from measurements (three are those of functionals that match molecular beams, one of them RPBE), the mean absolute error was 0.41 eV (46% of the mean size) in rev-vdW-DF2, 0.50 (55%) in r²SCAN+rVV10, 0.35 (39%) in optB88-vdW and 0.16 (18%) in RPBE. On average rev-vdW-DF2 put the 7 from the gas 0.56 eV (77%) too low, the 5 splittings on the surface 0.29 eV (31%) too low and the 3 recombinations 0.28 eV (22%) too high. In rev-vdW-DF2, 29 differences between them of over 0.2 eV (0.87 on average) were 58% off, and 86% had the right sign. So rev-vdW-DF2 missed our pass mark (0.2 eV and 25%, with differences under 50% off and 85% right in sign). RPBE met it. Trends between faces are barely tested. No measured case had a halogen, a precursor or a large ligand, or was on Mo or a silicide.", "In all 26 whole reactions that were checked against tabulated enthalpies (of metal halides, carbonyls and RuO₄), all four methods put the way from the gaseous precursor to the film too far uphill, by a mean 1.6 to 1.9 eV a molecule (47% to 57% of the mean size). Their spread doesn't show this error, and how it's shared among the steps is unknown.", "A random 162 steps were searched again on PET-MAD alone, about three times as hard and from another seed. In rev-vdW-DF2 its top was over 0.1 eV lower (about 14% of a typical barrier) in 24, and that much higher in 11. Only 10 of the lower ones were converged saddles that lead to the products, and those were at most 0.5 eV lower.", "As a test of the program alone, VASP made r²SCAN+rVV10 single points on the same structures for 1099 steps of smaller fragments without spin. Its barriers differed from our DFT code's by a mean 0.004 eV (0.6% of their mean size), and by at most 0.03."], "outcome": "The top is a saddle that was converged on DFT's forces, with a negative curvature along its mode. DFT relaxations from its two sides gave the structures before and after it. Those could stop at 0.05 eV/Å, so either may be a shelf and no true minimum.", "top_above_the_reactants_eV": {"rev-vdW-DF2": 1.18, "r²SCAN+rVV10": 1.28, "optB88-vdW": 1.23, "RPBE": 1.24, "range": "0.10 eV, 8% of their mean size (0.10 eV without RPBE)"}, "reaction_energy_eV": {"rev-vdW-DF2": 0.28, "r²SCAN+rVV10": 0.31, "optB88-vdW": 0.33, "RPBE": 0.11, "range": "0.22 eV, 85% of their mean size (0.05 eV without RPBE)", "signs": "agree"}, "rates": {"about": "By transition-state theory, at kT/h over the highest in free energy of the top and the two sides, with no tunnelling, diffusion or count of equivalent paths. Where two fragments meet, a constant is per site, and is to be multiplied by both coverages. The adsorbate's atoms vibrate harmonically on a rigid slab, with imaginary modes and those under 50 cm⁻¹ raised to that, which understates the entropy of what is loosely bound.", "°C": [200, 300, 400], "forward": {"rev-vdW-DF2_zero_point_change_to_the_top_eV": -0.13, "rev-vdW-DF2_prefactor_over_the_top_at_300_°C_per_s": "3.1e+12", "log10_rate_constant_per_s": {"rev-vdW-DF2": [1.2, 3.2, 4.6], "r²SCAN+rVV10": [0.2, 2.4, 3.9], "optB88-vdW": [0.7, 2.8, 4.2], "RPBE": [0.6, 2.7, 4.2], "range": [1.0, 0.8, 0.7], "range_without_RPBE": [1.0, 0.8, 0.7]}}, "backward": {"rev-vdW-DF2_zero_point_change_to_the_top_eV": -0.11, "rev-vdW-DF2_prefactor_over_the_top_at_300_°C_per_s": "7.0e+11", "log10_rate_constant_per_s": {"rev-vdW-DF2": [3.5, 4.9, 5.9], "r²SCAN+rVV10": [2.8, 4.4, 5.5], "optB88-vdW": [3.5, 4.9, 5.9], "RPBE": [1.1, 2.9, 4.3], "range": [2.4, 2.0, 1.6], "range_without_RPBE": [0.7, 0.5, 0.4]}}}, "in_rev-vdW-DF2": {"apart": {"Rh(hfac)(CO)2*": "Rh to 4 Rh; C to 1 Rh (×4); O to 1 Rh (×2); C to 2 Rh", "O*": "O to 4 Rh", "Rh(CF3C(O)CC(CF3)O)(CO)2*": "Rh to 4 Rh; C to 2 Rh (×2); O to 1 Rh; C to 1 Rh (×2); O to 2 Rh", "OH*": "O to 2 Rh"}, "along_the_path": {"before": {"eV_against_the_top_on_the_structures_mesh": -1.07, "parting_C8–H9_Å": 1.09, "forming_H9–O20_Å": 2.33, "bonded": "Rh to 4 Rh; C to 1 Rh (×4); O to 1 Rh (×2); C to 2 Rh; O to 2 Rh"}, "top": {"eV_against_the_top_on_the_structures_mesh": 0.0, "parting_C8–H9_Å": 1.61, "forming_H9–O20_Å": 1.1, "bonded": "Rh to 4 Rh; C to 1 Rh (×4); O to 1 Rh (×2); C to 2 Rh; O to 2 Rh"}, "after": {"eV_against_the_top_on_the_structures_mesh": -0.03, "parting_C8–H9_Å": 2.23, "forming_H9–O20_Å": 0.99, "bonded": "Rh to 4 Rh; C to 1 Rh (×4); O to 1 Rh (×2); C to 2 Rh; O to 2 Rh"}}, "at_the_top": {"bonds_to_the_slab_Å": {"Rh1–Rh(s)": [2.68, 2.68, 2.76, 2.76], "C2–Rh(s)": [1.95], "C4–Rh(s)": [1.95], "O6–Rh(s)": [2.07], "C7–Rh(s)": [2.12], "C8–Rh(s)": [2.29, 2.29], "C10–Rh(s)": [2.12], "O11–Rh(s)": [2.07], "O20–Rh(s)": [2.01, 2.01]}, "own_bonds_Å": {"Rh1–C2": 2.03, "C2–O3": 1.18, "Rh1–C4": 2.03, "C4–O5": 1.18, "Rh1–O6": 2.22, "O6–C7": 1.37, "C7–C8": 1.45, "C8–C10": 1.45, "Rh1–O11": 2.22, "C10–O11": 1.37, "C10–C12": 1.53, "C12–F13": 1.35, "C12–F14": 1.36, "C12–F15": 1.35, "C7–C16": 1.53, "C16–F17": 1.35, "C16–F18": 1.36, "C16–F19": 1.35}, "bader_charge_e": -1.76, "bader_charges_e": {"Rh1": 0.55, "C2": 0.84, "O3": -1.06, "C4": 0.84, "O5": -1.06, "O6": -0.97, "C7": 0.5, "C8": -0.28, "C10": 0.5, "O11": -0.97, "C12": 1.76, "F13": -0.64, "F14": -0.64, "F15": -0.61, "C16": 1.76, "F17": -0.64, "F18": -0.64, "F19": -0.61, "O20": -0.89}, "work_function_eV": {"clean": 5.37, "with_it": 5.9}, "d_band_centre_of_the_bonded_atoms_when_clean_eV": -1.69, "largest_move_of_a_slab_atom_Å": 0.17, "wavenumbers_cm-1": "348i 45 48 55 57 62 65 67 76 89 112 137 157 181 203 204 208 217 229 259 312 330 353 355 355 361 366 382 396 405 430 443 458 466 479 493 511 545 562 609 645 647 728 728 764 945 982 986 1043 1048 1080 1095 1122 1139 1192 1198 1277 1339 1812 1828", "structure_Å": "Rh1 0.00 0.00 1.95; C2 1.45 -1.42 2.10; O3 1.97 -1.78 3.09; C4 -1.45 -1.42 2.10; O5 -1.97 -1.79 3.09; O6 -1.44 1.69 2.02; C7 -1.28 3.05 2.05; C8 0.00 3.72 1.89; H9 0.00 5.32 1.88; C10 1.28 3.05 2.05; O11 1.44 1.69 2.02; C12 2.27 3.65 3.06; F13 2.25 4.99 3.07; F14 3.55 3.25 2.81; F15 1.96 3.21 4.30; C16 -2.27 3.65 3.06; F17 -2.25 4.99 3.07; F18 -3.55 3.25 2.81; F19 -1.96 3.21 4.30; O20 0.00 6.37 1.54; Rh(s) 1.40 -1.56 0.15; Rh(s) 1.43 1.19 0.01; Rh(s) -1.40 -1.56 0.16; Rh(s) -1.43 1.19 0.01; Rh(s) -1.40 3.83 0.08; Rh(s) 1.40 3.83 0.08; Rh(s) 1.39 6.56 0.09; Rh(s) -1.39 6.56 0.09"}}, "notes": ["Whatever has over nine atoms other than H is in a wider cell than the rest. Each energy is taken against its own cell's clean slab."], "run_times": ["a search for a fragment's poses with the learned potential PET-MAD (144 atoms): 3,567 s on 16 vCPUs (Intel Xeon).", "a search for a step's saddles with the learned potential PET-MAD (145 atoms): 1,548 s on 16 vCPUs (Intel Xeon).", "rev-vdW-DF2 search for a saddle and its ends in our DFT code, with the learned potential PET-MAD choosing the steps (145 atoms): 1,821 s on 16 vCPUs (AMD EPYC).", "rev-vdW-DF2 relaxation of a slab in our DFT code (125 atoms): 209 s on 16 vCPUs (Intel Xeon).", "a run of our DFT code that needed more memory, 2 runs (125 to 145 atoms): 320 to 912 s each on 16 vCPUs (AMD EPYC, Intel Xeon).", "rev-vdW-DF2 single point on a slab in our DFT code, with a search for lower electronic states, 2 runs (125 to 145 atoms): 500 to 1,073 s each on 32 vCPUs (AMD EPYC, Intel Xeon).", "r²SCAN+rVV10 single point on a slab in our DFT code, with a search for lower electronic states, 2 runs (125 to 145 atoms): 561 to 1,244 s each on 16 vCPUs (Intel Xeon).", "optB88-vdW single point on a slab in our DFT code, with a search for lower electronic states, 2 runs (125 to 145 atoms): 151 to 218 s each on 16 vCPUs (AMD EPYC).", "RPBE single point on a slab in our DFT code, with a search for lower electronic states, 2 runs (125 to 145 atoms): 262 to 285 s each on 16 vCPUs (Intel Xeon).", "rev-vdW-DF2 single point on a slab in our DFT code, with a search for lower electronic states (125 atoms): 210 s on 16 vCPUs (Intel Xeon).", "searches for saddles and their ends with a learned potential, and not DFT (145 atoms): 34 s on one shared H100.", "rev-vdW-DF2 force constants of an adsorbate by finite differences in our DFT code, 4 runs (145 atoms): 1,669 to 4,662 s each on 16 vCPUs (AMD EPYC, Intel Xeon)."]}